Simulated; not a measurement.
{"formula": "Al2SeS2", "space_group": "I4_1md", "property": "piezoelectric response", "method": {"name": "r²SCAN+rVV10, from the Berry phases and stresses of strained cells, the Born charges and the vibrations at Γ, at 0 K, with the response to a field in r²SCAN", "program": "dft", "known_error": "In our tests of r²SCAN on three crystals like wurtzite, d₃₃ was 2 to 20% from the measured one, and a soft crystal's coefficients, or those whose electrons' and atoms' parts largely cancel, can be much further off."}, "notes": ["The coefficients are the independent ones of one domain, in Voigt's notation, with x along a and y in the plane of a and b. e is for a held strain, and d for a free crystal. Both change sign in the inverted crystal.", "The remaining notes are on the crystal's structure and ground state.", "The gap in r²SCAN+rVV10 is typically 20 to 30% too narrow, by our tests."], "values": {"largest_longitudinal_e_C_per_m2": 0.15, "largest_longitudinal_d_pC_per_N": 2.7, "largest_shear_d_pC_per_N": 5.1, "size_of_hydrostatic_d_pC_per_N": 1.7, "largest_longitudinal_g_mV_m_per_N": 49.5, "largest_thickness_coupling_k2_percent": 0.6, "largest_shear_thickness_coupling_k2_percent": 1.2, "largest_clamped_film_e31f_C_per_m2": 0.19, "largest_harvesting_figure_GPa": 0.66, "e_C_per_m2": {"e15": -0.13, "e31": -0.16, "e33": 0.08}, "d_pC_per_N": {"d15": -5.1, "d31": -2.2, "d33": 2.7}, "elastic_constants_GPa": {"C11": 81.6, "C12": 12.0, "C13": 15.8, "C33": 56.5, "C44": 25.1, "C66": 13.0}}, "structure": {"cell": {"a": 6.825, "c": 10.322}, "sites": [["Al", "8b", 0, 0.2252, 0], ["Se", "4a", 0, 0, 0.6149], ["S", "8b", 0, 0.253, 0.219]], "relaxed_in": "r²SCAN+rVV10", "starting_structure": "a calculated one, made by putting other elements into a structure from the Materials Project or the Crystallography Open Database and relaxing it with the learned potential PET-OMat"}, "ground_state": {"method": "r²SCAN+rVV10", "program": "dft", "energy_above_hull_meV_per_atom": 20, "magnetic_order": "none"}, "notes_on_the_results": {"notes": ["The longitudinal e is largest in size along any direction 58° from c, at −0.15 C/m². Of that, +0.10 comes from the electrons with the atoms held, and −0.25 from the atoms' shifts, to which the vibration at 370 cm⁻¹ (65% Al and 32% S, by kinetic energy) gives −0.14.", "A plate's most nearly longitudinal thickness vibration has a coupling k² of up to 0.6%, with the plate's normal along (x, y, z) = (0.60, 0.60, 0.53). Along it, the static permittivity with the cell held is 6.7, and the stiffness against stretching is 62 GPa. A shear thickness vibration's k² is up to 1.2%, with the normal along (x, y, z) = (0.35, 0.35, 0.87). Its motion is along (x, y, z) = (0.59, 0.59, −0.55), with an e of 0.12 C/m² in size and a stiffness at zero field of 22.1 GPa. The static permittivity along that normal is 6.2.", "In a film that its substrate holds in the plane, the transverse coefficient e₃₁,f, which is the charge on its faces for a stretch in the plane, is up to 0.19 C/m² in size, with the film's normal along c. With that normal, e₃₁,f is −0.19 C/m² for any stretch in the plane. Of the −0.19, +0.29 comes from the electrons with the atoms held, and −0.48 from the atoms' shifts, to which the vibration at 414 cm⁻¹ (55% S and 45% Al, by kinetic energy) gives −0.57. The harvesting figure e₃₁,f²/ε is up to 0.66 GPa, with the normal along c, where the film's relative permittivity is 6.0.", "In size, the largest longitudinal d is 2.7 pC/N, along c. The largest voltage coefficient g of a plate with electrodes on its faces, which is d over the free crystal's permittivity, both along its normal, is 49.5 mV m/N, along c. The largest shear coefficient of any cut is 5.1 pC/N in size, with the field along any direction normal to c, and the shear in a plane that contains the field. The hydrostatic coefficient, which is the polarisation that an equal pressure on all sides gives, is 1.7 pC/N in size. For a field along the polar axis, in whichever sense gives the larger result, the least of the three principal strain coefficients is −2.2 pC/N."]}, "run_times": {"this_property": ["r²SCAN+rVV10 finite-difference Γ-point phonons with their ground state (10 atoms, 75 k-points): 77 s on 4 vCPUs (Intel Xeon 6975P-C).", "r²SCAN DFPT permittivity and Born charges with their ground state (10 atoms, 75 k-points, further k-points of its own for the field's response): 31 s on 4 vCPUs (Intel Xeon 6975P-C).", "r²SCAN+rVV10 single point with Berry-phase polarisation, 5 runs (10 atoms, 4×4×4 k-mesh): 15 to 24 s each on 4 vCPUs (Intel Xeon), summing to 1.7 min.", "Together these used 14 vCPU-minutes."]}}